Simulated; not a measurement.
{"formula": "Ni6Sb", "space_group": "R-3m", "property": "Bader charges", "method": {"name": "r²SCAN, with Bader's analysis of the density", "program": "our DFT code", "known_error": "In our tests on over 100 crystals, our DFT code's and VASP's mean charges of an element differed by 0.01 e in the median, and by about 0.3 e at most, in perchlorates, where our DFT code's match a calculation with all the electrons."}, "notes": ["Sites are numbered by element in the order of the structure's list, and are given only where an element's atoms differ by 0.05 e or more.", "A Bader charge is not an oxidation state: in a salt it's usually smaller, and in an alloy it also counts how the atoms share the space.", "Our own script averages the atoms' charges, and gives any maximum of the density on a bond between two like atoms of a non-metal or metalloid to those atoms.", "Electrons between the atoms, as in an electride, count as an atom's unless the density has a maximum there.", "The values leave out spin–orbit coupling."], "caution": "The crystal's structure or ground state is in some doubt; see the notes after the results.", "values": {"mean_charges_e": {"Ni": -0.06, "Sb": 0.36}, "charges_of_unlike_sites_e": {"Ni1": -0.05, "Ni2": -0.13, "Ni3": -0.01}, "mean_basin_volumes_Å3": {"Ni": 11.0, "Sb": 15.8}}, "structure": {"cell": {"a": 4.033, "c": 17.427}, "sites": [["Ni", "6c", 0, 0, 0.1449], ["Ni", "6c", 0, 0, 0.2826], ["Ni", "6c", 0, 0, 0.4338], ["Sb", "3a", 0, 0, 0]], "relaxed_in": "r²SCAN", "starting_structure": "a calculated one from the Alexandria database"}, "ground_state": {"method": "r²SCAN", "program": "our DFT code", "energy_above_hull_meV_per_atom": 115, "magnetic_order": "none", "kind_of_order_is_decided_in_this_method": false}, "notes_on_the_results": {"notes": ["The remaining notes are on the crystal's structure and ground state.", "The magnetic order is undecided, since the lowest states are too close to rank with confidence."]}, "run_times": {"this_property": ["Our DFT code, r²SCAN single point with Bader charges (7 atoms, 1,350 k-points): 28 s on 4 vCPUs (AMD EPYC)."]}}